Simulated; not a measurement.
{"formula": "RuPd12Pt3", "space_group": "P4/mmm", "property": "Mössbauer parameters", "of": {"nucleus": "99Ru"}, "method": {"name": "r²SCAN", "program": "dft", "known_error": "In our tests its isomer shifts missed 11 measured ones by 0.06 mm/s on average, of a range of 1.9."}, "notes": ["The parameters are for atoms at rest. Velocities are for the γ ray of 89.4 keV. The coupling is eQVzz, for the excited level's tabulated quadrupole moment Q of +231 mb (Stone, IAEA, INDC(NDS)-0833, 2021).", "The hyperfine field rests on the calculated magnetic order, leaves out its orbital and dipolar parts, which can be as large, and isn't given as a value. In our tests on two oxides, with parallel spins, it was 0.9 and 2.9 times the measured one.", "The isomer shift is against Ru metal, from the density at the nucleus by a straight line that is fitted to the measured shifts of 11 sites. Four of those are complex ions, which we calculated in salts of our own choice. We haven't compared this nucleus's calculated couplings with measured ones.", "Spin–orbit coupling is left out, which can move the gradients at and beside Pt. In our tests it moved some heavy elements' by next to nothing, and Bi's in Bi₂Se₃ by over half.", "The gradients are those of the magnetic state, whose order, uneven filling of the orbitals or slight distortion can give a site a gradient or an asymmetry that the structure's symmetry forbids.", "The remaining notes are on the crystal's structure and ground state.", "The magnetic orders were compared without spin–orbit coupling, which is strong on Ru, and can change which is lowest.", "r²SCAN can give a metal moments that are too large, or that the real one lacks, and can choose the wrong order."], "values": {"sites": {"Ru": {"isomer_shift_mm_per_s": -0.29, "quadrupole_coupling_mm_per_s": 0.05, "Vzz_1e21_V_per_m2": 0.64, "asymmetry": 0, "Vzz_axis": "along c", "contact_hyperfine_field_T": null}}}, "structure": {"cell": {"a": 3.919, "c": 15.627}, "sites": [["Ru", "1a", 0, 0, 0], ["Pd", "1c", 0.5, 0.5, 0], ["Pd", "1d", 0.5, 0.5, 0.5], ["Pd", "2h", 0.5, 0.5, 0.2484], ["Pd", "4i", 0, 0.5, 0.1224], ["Pd", "4i", 0, 0.5, 0.3751], ["Pt", "1b", 0, 0, 0.5], ["Pt", "2g", 0, 0, 0.2508]], "relaxed_in": "r²SCAN", "starting_structure": "a calculated one from the Alexandria database"}, "ground_state": {"method": "r²SCAN", "program": "dft", "energy_above_hull_meV_per_atom": 40, "magnetic_order": "ferromagnetic"}, "notes_on_the_results": {"notes": ["At Ru the calculation gives a contact hyperfine field of −47.6 T, counted as positive along the crystal's net spin moment.", "By Löwdin's projections, Ru's d orbitals hold 6.99 electrons, and dxy + dx²−y² − (dxz + dyz)/2 − dz² is +0.03, with z along the axis of Vzz. These counts move charge from anions to cations, so they compare only between sites with like neighbours, and to about 0.03 electron. A positive imbalance makes Vzz more positive, but uneven p orbitals, which aren't counted, often outweigh it."]}, "run_times": {"this_property": ["r²SCAN single point with electric field gradients, 2 runs (16 atoms, spin-polarised): 46 s (392 k-points) and 89 s (768 k-points) on 16 vCPUs (Intel Xeon).", "r²SCAN single point (16 atoms, 1,152 k-points, spin-polarised): 2.2 min on 16 vCPUs (Intel Xeon).", "Together these used 72 vCPU-minutes."]}}